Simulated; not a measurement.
{"formula": "Cd2GeSiP4", "space_group": "I-4", "property": "surface energy and band edges", "of": {"face": "(0 0 1)", "terminations": ["half a plane of P, with CdSi at 1.30 Å beneath it as cut", "half a plane of P, with CdGe at 1.36 Å beneath it as cut"]}, "method": {"name": "r²SCAN on a slab, with HSE06 for the band edges that are marked so", "program": "dft", "known_error": "In our tests on ten faces, ionisation energies were on average 0.4 eV off in HSE06 and 0.8 in r²SCAN, and up to 1.1 and 1.7 too low (MgO), and seven faces' affinities 0.3 and 0.4 eV off on average, and up to 0.9 and 1.2; the surface energy is untested."}, "notes": ["The band edges are the crystal's own, and leave out the face's states in the gap, which either side may hold.", "The cut leaves half of one plane on each side, and a face that ends in a whole plane can have very different values.", "The cut breaks 6.1 Cd–P (2.56 to 2.57 Å), 3.0 Ge–P (2.34 Å) and 3.0 Si–P (2.26 Å) bonds per nm², for the two new faces together.", "The slab's two sides differ, so its energy and stress are their means, and any pair of numbers is in the order of the terminations.", "The slab is bare and stoichiometric. A learned potential (PET-OMat) chose its cut and starting positions, from which r²SCAN relaxed it, with its middle held. A reconstruction may have been missed.", "The remaining notes are on the crystal's structure and ground state.", "The gap in r²SCAN is typically 20 to 30% too narrow, by our tests."], "caution": "Some of these results are doubtful; see the notes after them.", "structure": {"cell": {"a": 5.728, "c": 10.65}, "sites": [["Cd", "2a", 0, 0, 0], ["Cd", "2c", 0, 0.5, 0.25], ["Ge", "2b", 0, 0, 0.5], ["Si", "2d", 0, 0.5, 0.75], ["P", "8g", 0.2101, 0.2561, 0.628]], "relaxed_in": "r²SCAN", "starting_structure": "a calculated one from the Open Quantum Materials Database", "slab": {"atoms": 64, "thickness_A": 21.3, "surface_cell": {"a": 5.73, "b": 11.46, "gamma": 90.0}}}, "values": {"mean_surface_energy_J_per_m2": 0.96, "ionisation_energy_eV": [5.75, 5.62], "electron_affinity_eV": [4.14, 4.0], "ionisation_energy_hse06_eV": [6.01, 5.86], "electron_affinity_hse06_eV": [3.93, 3.78], "filled_surface_states_above_valence_top_eV": 0.28, "empty_surface_states_below_conduction_bottom_eV": 0.56, "mean_tensile_surface_stress_averaged_over_directions_N_per_m": 1.4, "outer_atoms_move_out_from_slab_middle_A": [{"P": 0.11}, {"P": 0.11}]}, "ground_state": {"method": "r²SCAN", "program": "dft", "energy_above_hull_meV_per_atom": 0, "magnetic_order": "none"}, "notes_on_the_results": {"notes": ["Relaxing forms new P–P bonds of 2.22 Å.", "It moves Si atoms by up to 1.1 Å, so the values are of a face that has rearranged, and may no longer end as it was cut.", "Another cut of this face gives 1.01 J/m², as the mean of its two sides.", "Another cut of this face, which the learned potential puts about as low or lower, wasn't calculated to the end or failed a check."]}, "run_times": {"this_property": ["The learned potential PET-OMat, first guess at the structure, which DFT may not use (8 atoms): 7 s on 4 vCPUs (AMD EPYC).", "The learned potential PET-OMat, screening and relaxations of candidate slabs, 3 runs (at most 128 atoms): from 52 s (1 face) to 4.3 min (14 faces) on 16 vCPUs, summing to 6.1 min.", "r²SCAN single point, 26 runs: from 12 s (16 atoms, 105 k-points) to 4.5 min (64 atoms, 54 k-points, cell with vacuum) on 16 vCPUs, summing to 24 min.", "r²SCAN single point, 9 runs: from 12 s (8 atoms, 60 k-points) to 50 s (48 atoms, 4 k-points, cell with vacuum) on 4 vCPUs, summing to 3.6 min.", "r²SCAN relaxation in a fixed cell, 8 runs (cell with vacuum): from 17 s (24 atoms, 9 k-points, 5 steps) to 2.1 min (64 atoms, 12 k-points, 8 steps) on 16 vCPUs (AMD EPYC), summing to 7.0 min.", "r²SCAN single point with band energies, 4 runs (cell with vacuum): from 64 s (40 atoms, 9 k-points, bands at 20 k-points) to 4.5 min (64 atoms, 16 k-points, bands at 20 k-points) on 16 vCPUs, summing to 9.9 min.", "r²SCAN single point with band energies (8 atoms, 4×4×4 k-mesh, bands at 1 k-point): 9 s on 4 vCPUs (AMD EPYC).", "HSE06 single point with band energies (8 atoms, 4×4×4 k-mesh, bands at 1 k-point): 21 s on 16 vCPUs (Intel Xeon).", "HSE06 single point, 4 runs (cell with vacuum): from 2.0 min (24 atoms, 4 k-points) to 28 min (48 atoms, 6 k-points) on 16 vCPUs (AMD EPYC), summing to 74 min.", "Together these used 33 vCPU-hours.", "These runs were for 6 cuts of its faces together."]}}